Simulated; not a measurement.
{"formula": "Rb2Ga3", "space_group": "I4/mmm", "property": "orbital make-up of the electronic states", "method": {"name": "r²SCAN, with Löwdin's projections of the states", "program": "our DFT code", "known_error": "In our tests on 61 crystals, our DFT code and VASP agreed within 0.05 eV on a centre and 1 point on a share nine times in ten, but another choice of orbitals often changes a share by 10 to 60% of itself, and typically moves a centre by 0.1 eV, or by 0.3 for an early metal's d and 0.7 for a metal's p."}, "notes": ["Our DFT code projects the states on free atoms' orbitals, made orthogonal by Löwdin's method, and our own script averages over energy, so counts and shares are approximate.", "A shell's centre is the mean energy of the middle 80% of its filled states, over all its element's atoms, and its marks are the means around their 10% and 90% points. Its count includes its share of the bonds, so a formally empty shell has one too.", "Energies are from the valence-band top, and states are counted down to −17 eV. A shell may have gaps between its marks, so its centre is a mean and needn't be a level. Weight in a distant band can pull a mark far out, and the centre too.", "The shares of the highest filled and the lowest empty state are means over any states that are degenerate with them. Those within 0.3 eV can differ, since a flatter band nearby can outweigh that state.", "The rest of the states lies in shells that aren't named, such as most elements' outer s, or in no orbital, as between the atoms. Most metals' empty p shells aren't projected on, so their neighbours' counts and shares take in part of that weight.", "These states are calculated without spin–orbit coupling, which would split Rb 4p."], "caution": "The crystal's structure or ground state is in some doubt; see the notes after the results.", "structure": {"cell": {"a": 6.167, "c": 15.518}, "sites": [["Rb", "4d", 0, 0.5, 0.25], ["Rb", "4e", 0, 0, 0.3901], ["Ga", "4e", 0, 0, 0.1311], ["Ga", "8i", 0.2931, 0, 0]], "relaxed_in": "r²SCAN", "starting_structure": "a calculated one, made by putting other elements into a structure from the Materials Project or the Crystallography Open Database and relaxing it with the learned potential PET-OMat"}, "values": {"filled_shells": {"Rb 4p": {"electrons_per_atom": 6.0, "centre_eV": -13.16, "lower_mark_eV": -13.5, "upper_mark_eV": -12.9}, "Ga 4s": {"electrons_per_atom": 1.2, "centre_eV": -5.95, "lower_mark_eV": -9.8, "upper_mark_eV": -2.7}, "Ga 4p": {"electrons_per_atom": 2.3, "centre_eV": -2.64, "lower_mark_eV": -7.8, "upper_mark_eV": -0.7}}, "shares_within_0.3_eV_of_the_valence_band_top_percent": {"Ga 4p": 82, "Ga 4s": 5, "the rest": 13}, "shares_within_0.3_eV_of_the_conduction_band_bottom_percent": {"Ga 4p": 45, "Ga 4s": 24, "the rest": 31}, "shares_of_the_highest_filled_state_percent": {"Ga 4p": 84, "Ga 4s": 5, "the rest": 11}, "shares_of_the_lowest_empty_state_percent": {"Ga 4p": 34, "Ga 4s": 30, "the rest": 36}}, "ground_state": {"method": "r²SCAN", "program": "our DFT code", "energy_above_hull_meV_per_atom": 0, "magnetic_order": "none"}, "notes_on_the_results": {"notes": ["The highest energy at which Rb 4p holds most of the states is −12.80 eV, and the next band begins 2.65 eV above that.", "The remaining notes are on the crystal's structure and ground state.", "In r²SCAN, a gap as narrow as this crystal's is often half the real one, or less."]}, "run_times": {"this_property": ["Our DFT code, r²SCAN single point with density of states (10 atoms, 5×5×5 k-mesh, 10×10×10 k-mesh for the density of states): 42 s on 16 vCPUs (Intel Xeon)."]}}